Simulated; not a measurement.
{"formula": "NaZnHP2O7", "space_group": "P-1", "property": "refractive index and optical absorption", "method": {"name": "r²SCAN by independent particles, moved to HSE06's gap, without excitons, local fields, phonons or spin–orbit coupling", "program": "dft", "known_error": "In our tests on 54 crystals with direct gaps over 1.2 eV, it missed the refractive index measured below the gap by 3% on average, while Abbe numbers were about a quarter too high, and absorption near the edge was often only half the measured."}, "notes": ["The onsets share the error of HSE06's gap. In our tests on 19 crystals other than halides to which it gave over 6 eV, HSE06 missed the measured gap, mostly an edge of absorption, by 0.65 eV on average, and was usually too narrow.", "The remaining notes are on the crystal's structure and ground state.", "The gap in r²SCAN is typically 20 to 30% too narrow, by our tests."], "structure": {"cell": {"a": 6.523, "b": 6.484, "c": 6.687, "alpha": 83.99, "beta": 66.47, "gamma": 87.5}, "sites": [["Na", "2i", 0.1885, 0.3411, 0.261], ["Zn", "2i", 0.2177, 0.8527, 0.8768], ["H", "2i", 0.0773, 0.7145, 0.2973], ["P", "2i", 0.2384, 0.3588, 0.7804], ["P", "2i", 0.3353, 0.8785, 0.3647], ["O", "2i", 0.1171, 0.4098, 0.6291], ["O", "2i", 0.1352, 0.1698, 0.9459], ["O", "2i", 0.1626, 0.8825, 0.5948], ["O", "2i", 0.2292, 0.7944, 0.2162], ["O", "2i", 0.2648, 0.5372, 0.8968], ["O", "2i", 0.452, 0.0794, 0.2522], ["O", "2i", 0.4851, 0.2906, 0.6223]], "relaxed_in": "r²SCAN", "starting_structure": "a calculated one from the Materials Project"}, "values": {"refractive_index_at_long_wavelengths": 1.61, "electronic_permittivity": 2.6, "refractive_index_at_589_nm": 1.62, "refractive_index_at_589_nm_by_polarisation": {"at 41° from b": 1.61, "at 10° from c": 1.61, "at 44° from a": 1.65}, "birefringence_at_long_wavelengths": 0.043, "birefringence_at_589_nm": 0.044, "abbe_number": 81, "onset_of_direct_absorption_at_1_per_μm_eV": 7.45, "onset_above_band_gap_eV": 0.64, "onset_of_direct_absorption_at_10_per_μm_eV": 8.41, "direct_absorption_at_589_nm_per_μm": 0, "efficiency_of_an_ideal_solar_cell_0.5_μm_thick_by_direct_absorption_percent": 0.0}, "ground_state": {"method": "r²SCAN", "program": "dft", "energy_above_hull_meV_per_atom": 0, "magnetic_order": "none"}, "notes_on_the_results": {"notes": ["Every transition is moved up by 1.26 eV, which makes the least direct gap 6.91 eV, as in HSE06. The band gap in HSE06 is 6.80 eV, and without phonons nothing is absorbed between the two.", "The transition across r²SCAN's least direct gap, at Γ, is forbidden or nearly so: its Kane energy 2|p|²/m is under 0.01 eV. The first transition at that point whose mean Kane energy is 1 eV or more lies 1.18 eV higher.", "Direct absorption that is under 1 per μm, but can still matter in a thick piece, begins at the least direct gap of 6.91 eV.", "Some polarisation reaches 1 per μm at 7.31 eV, and at 7.63 eV all of them do, a spread of 0.32 eV. The first polarisation lies at 12° from a and the last at 44° from c, 82° apart.", "Up to 14 eV, the mean ε₂, smoothed, has a peak of 3.7 at 11.6 eV."]}, "run_times": {"this_property": ["HSE06 single point with band energies (24 atoms, 3×3×3 k-mesh, bands at 8 k-points): 26 s on 16 vCPUs (AMD EPYC).", "r²SCAN single point with independent-particle optics, 2 runs (24 atoms, 80 k-points): 18 s (1 k-point for the optics, 44 empty bands) and 3.5 min (65 empty bands) on 16 vCPUs (AMD EPYC).", "Together these used 67 vCPU-minutes."]}}